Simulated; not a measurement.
{"material": "La₂Ni₃ on GaAs(110)", "family": "metallic compounds on III–V and II–VI semiconductors", "design": {"semiconductor": "GaAs", "face": "(110)", "contact": "La2Ni3"}, "name": "La₂Ni₃ on GaAs(110)", "semiconductor": "GaAs", "semiconductor_face": "(110)", "contact": "La2Ni3", "contact_structure": "relaxed from COD 1540869", "contact_space_group": "Cmce", "spin": "none, so any magnetic order is left out", "terminating_element": null, "segregated_element": null, "method": "Periodic cells of alternating semiconductor and contact, each with two interfaces and its own orientation of the contact, which takes the strain. The learned potential PET-MAD chose each cell's endings and arrangement. Our DFT code then relaxed all but the semiconductor's middle in r²SCAN (PAW, 480 eV). A barrier joins r²SCAN's Fermi level to the bulk's HSE06 band edges through the electrostatic potential in that middle, with spin–orbit coupling in the valence edge. It and the interface energy are means of the cell's two interfaces. The interface energy is against the bulk semiconductor and the strained contact, whose strain energy is the learned potential's, at the chemical potentials given, which are in the middle of any range that is left free, and against the pure element for any added atoms. That with no reservoir has each cell at the potentials that favour it least, of those that the two crystals allow. A relaxation has settled once its forces are under 0.12 eV/Å and the next step promises under 0.03 eV, or once they are under 0.35 eV/Å and two steps have gained under 0.03 eV.", "check_against_measurements": {"summary": "This method failed its comparison with measurements on such contacts. Against 47 published barriers of cleanly laid contacts on III–V crystals, nearly all pure metals and two on an antimony-covered face, it was 0.30 eV off (root mean square), and 0.19 eV too low on average. The difference between two contacts on one crystal was 0.22 eV off, which is worse than the 0.17 eV of predicting none, though the difference between two semiconductors under one metal did beat that. These compounds, the ordered alloys and interface energies are unchecked. So these values are this method's, and aren't known to be a real contact's.", "properties": {}}, "notes": ["arsenic's chemical potential is against its layers as r²SCAN relaxed them, which lie much further apart than in grey arsenic", "every interface is clean and at 0 K; the search lets the outer 3 to 4 Å of each crystal mix, which for a reactive metal can take up most or all of the contact, as that may be only 11 Å thick", "the search is short and can miss the lowest arrangement, and the barriers have no image lowering or band bending", "the k-mesh is shifted to leave out the zone's centre, so states at a band's very edge aren't sampled; a negative barrier means that the Fermi level lies in the band, and its size is rough", "VASP supplied the band edges' small steps from the k-mesh to the true extrema, and the spin–orbit shift"], "caution": "Some of these results are doubtful; see the notes after them.", "electron_barrier_eV": 0.61, "hole_barrier_eV": 0.62, "hse06_band_gap_eV": 1.23, "interface_energy_J_per_m2": -1.62, "interface_energy_with_no_reservoir_J_per_m2": -1.23, "values_are": "means over the cells", "cells_without_a_result": 0, "barrier_standard_error_eV": 0.13, "barrier_standard_error_is": "from the difference between a cell's two interfaces", "chemical_potentials_against_the_elements_eV": {"Ga": -0.45, "As": -0.45, "La": -0.34, "Ni": -0.23}, "cells": [{"contact_face": "(021)", "contact_strains_percent": [3.9, -4.9], "area_angstrom2": 90.9, "formula": "As55Ga50La32Ni38", "electron_barrier_eV": 0.56, "hole_barrier_eV": 0.67, "interface_energy_J_per_m2": -1.69, "rough_electron_barriers_at_the_semiconductors_upper_and_lower_faces_from_the_field_in_its_middle_eV": [0.32, 0.8], "k_mesh": [4, 4, 1], "largest_force_eV_per_angstrom": 0.081, "relaxation_settled": true, "thickest_mixed_layer_angstrom": 4.8, "contact_atoms": 70, "contact_atoms_over_3.6_angstrom_from_the_semiconductors": 28, "structure_from_the_learned_potential": {"lattice_angstrom": [[8.019, 5.671, 0.0], [-8.019, 5.671, 0.0], [-6.87, -0.806, 42.212]], "species": ["Ni", "Ni", "Ni", "Ni", "Ni", "Ni", "Ni", "Ni", "Ni", "Ni", "La", "La", "Ga", "As", "La", "Ni", "As", "La", "La", "As", "As", "As", "As", "La", "La", "La", "Ga", "Ni", "Ga", "Ga", "As", "As", "As", "As", "Ga", "Ga", "Ga", "Ga", "Ga", "Ga", "Ga", "Ga", "As", "As", "As", "As", "Ga", "As", "Ga", "As", "Ga", "As", "Ga", "As", "Ga", "As", "Ga", "As", "Ga", "As", "Ga", "As", "Ga", "As", "Ga", "As", "Ga", "As", "Ga", "As", "Ga", "As", "Ga", "As", "Ga", "As", "Ga", "As", "Ga", "As", "Ga", "As", "Ga", "As", "Ga", "As", "Ga", "As", "Ga", "As", "Ga", "As", "Ga", "As", "Ga", "As", "Ga", "As", "Ga", "As", "Ga", "As", "As", "As", "Ga", "As", "As", "Ga", "Ga", "Ga", "Ga", "Ga", "Ga", "Ga", "As", "As", "As", "La", "La", "Ga", "Ga", "As", "As", "La", "La", "As", "Ni", "As", "La", "La", "La", "Ni", "La", "Ni", "Ni", "Ni", "As", "As", "Ni", "Ni", "Ni", "Ni", "Ni", "Ni", "Ni", "La", "La", "La", "La", "Ni", "Ni", "La", "La", "La", "La", "Ni", "Ni", "Ni", "Ni", "Ni", "Ni", "Ni", "Ni", "Ni", "Ni", "La", "La", "La", "La", "Ni", "Ni", "La", "La", "La", "La"], "cartesian_positions_angstrom": [[0.847, 1.03, -17.883], [-5.026, 5.459, -17.755], [-1.028, 2.737, -17.684], [-2.914, 4.23, -17.616], [2.712, 8.664, -17.64], [6.547, 5.83, -17.63], [4.413, 4.414, -17.659], [2.429, 5.722, -17.498], [-1.448, 9.101, -17.492], [0.449, 7.541, -17.289], [2.6, 2.273, -16.171], [-0.148, 5.104, -15.983], [-3.242, 5.929, -15.911], [-0.475, 1.486, -15.789], [0.93, 9.975, -15.759], [-1.619, 7.657, -15.688], [2.363, 7.184, -15.727], [-3.171, 3.053, -15.02], [5.066, 4.989, -15.052], [-4.956, 5.378, -14.038], [-0.797, 8.718, -13.741], [2.547, 3.8, -13.627], [-1.124, 4.702, -13.001], [1.34, 6.594, -12.866], [0.254, 2.038, -12.659], [-3.203, 7.271, -12.694], [4.895, 7.097, -12.341], [4.085, 4.886, -12.332], [-3.438, 4.038, -12.027], [-1.647, 10.185, -11.825], [-5.976, 6.998, -10.247], [-1.891, 1.624, -10.073], [-1.993, 7.188, -9.987], [2.043, 7.164, -10.049], [-0.068, 11.226, -10.106], [-3.942, 5.539, -10.035], [4.12, 5.693, -10.101], [0.0, 5.922, -9.616], [2.058, 2.712, -8.139], [-2.026, 8.546, -7.97], [1.971, 8.523, -7.997], [-2.032, 2.878, -7.996], [-0.023, 9.94, -8.02], [3.999, 4.267, -8.074], [-4.036, 4.251, -7.99], [0.042, 4.173, -7.986], [-4.01, 5.671, -6.015], [2.005, 7.088, -6.015], [0.0, 0.0, -6.015], [-2.005, 7.088, -6.015], [0.0, 5.671, -6.015], [-2.005, 1.418, -6.015], [4.01, 5.671, -6.015], [2.005, 1.418, -6.015], [-2.005, 8.506, -4.01], [-4.01, 4.253, -4.01], [2.005, 2.835, -4.01], [0.0, 9.924, -4.01], [2.005, 8.506, -4.01], [0.0, 4.253, -4.01], [-2.005, 2.835, -4.01], [4.01, 4.253, -4.01], [-8.019, 5.671, -2.005], [-2.005, 7.088, -2.005], [4.01, 5.671, -2.005], [2.005, 1.418, -2.005], [-4.01, 5.671, -2.005], [2.005, 7.088, -2.005], [0.0, 5.671, -2.005], [6.015, 7.088, -2.005], [2.005, 2.835, 0.0], [0.0, 9.924, 0.0], [-2.005, 2.835, 0.0], [4.01, 4.253, 0.0], [-2.005, 8.506, 0.0], [-4.01, 4.253, 0.0], [2.005, 8.506, 0.0], [0.0, 4.253, 0.0], [4.01, 5.671, 2.005], [-6.015, 7.088, 2.005], [0.0, 5.671, 2.005], [-2.005, 1.418, 2.005], [0.0, 0.0, 2.005], [-2.005, 7.088, 2.005], [-4.01, 5.671, 2.005], [2.005, 7.088, 2.005], [-2.005, 2.835, 4.01], [4.01, 4.253, 4.01], [2.005, 8.506, 4.01], [0.0, 4.253, 4.01], [2.005, 2.835, 4.01], [0.0, 9.924, 4.01], [-2.005, 8.506, 4.01], [-4.01, 4.253, 4.01], [0.0, 5.671, 6.015], [-2.005, 1.418, 6.015], [-4.01, 5.671, 6.015], [2.005, 7.088, 6.015], [4.01, 5.671, 6.015], [-6.015, 7.088, 6.015], [0.0, 0.0, 6.015], [-2.005, 7.088, 6.015], [-4.022, 4.262, 7.974], [-0.013, 9.906, 7.958], [-2.045, 2.857, 7.956], [-0.121, 4.389, 8.153], [4.073, 4.203, 8.166], [2.019, 8.545, 8.002], [2.005, 2.826, 8.058], [-1.839, 8.276, 8.12], [-1.41, 6.235, 9.743], [-0.064, 11.286, 9.959], [-3.771, 5.245, 10.199], [3.891, 5.845, 10.114], [-5.921, 6.982, 10.093], [6.027, 7.261, 10.086], [2.181, 7.536, 10.222], [-3.245, 8.341, 10.978], [0.48, 3.719, 11.153], [-4.193, 3.205, 11.625], [0.153, 6.925, 11.649], [-0.392, 9.622, 11.831], [3.1, 4.834, 12.45], [-6.132, 5.739, 12.848], [5.837, 6.298, 12.96], [-3.458, 6.987, 13.594], [1.034, 5.53, 13.425], [0.053, 2.39, 13.909], [-2.256, 4.378, 13.954], [2.364, 7.784, 14.276], [-1.2, 8.638, 14.482], [3.61, 5.533, 14.652], [2.776, 3.032, 15.045], [5.874, 5.404, 15.626], [0.161, 0.78, 15.617], [-1.878, 2.184, 15.733], [-0.135, 5.877, 15.431], [-5.878, 4.971, 15.819], [-3.831, 3.674, 16.148], [-0.004, 9.973, 16.669], [4.101, 6.97, 16.547], [1.858, 5.905, 16.56], [3.849, 4.596, 16.862], [-0.195, 7.597, 16.931], [-2.222, 8.991, 17.071], [0.274, 3.507, 17.303], [-2.936, 6.299, 17.105], [2.04, 8.344, 18.084], [6.218, 5.867, 18.218], [-0.07, 5.875, 18.595], [-4.234, 8.462, 18.427], [-2.72, 3.205, 18.85], [-6.337, 6.071, 18.723], [-1.276, 8.327, 19.542], [2.867, 5.192, 19.376], [-1.939, 5.572, 20.147], [2.034, 2.63, 20.197], [0.069, 4.065, 20.142], [-3.886, 6.95, 20.229], [-0.25, 1.728, 20.433], [-4.278, 4.581, 20.436], [-0.487, 10.738, 20.886], [3.433, 7.777, 20.72], [1.451, 9.332, 20.765], [5.477, 6.434, 20.88], [0.576, 6.534, 21.648], [4.789, 3.677, 21.932], [-5.824, 6.041, 22.205], [-1.994, 3.355, 22.055], [-0.276, 8.995, 22.593], [3.618, 6.046, 22.485], [-2.386, 6.422, 23.509], [1.53, 3.506, 22.938], [6.792, 6.005, 23.529], [2.64, 8.528, 23.165]]}, "structure_relaxed_in_r2scan": {"lattice_angstrom": [[8.019, 5.671, 0.0], [-8.019, 5.671, 0.0], [-6.807, -0.985, 42.314]], "species": ["Ni", "Ni", "Ni", "Ni", "Ni", "Ni", "Ni", "Ni", "Ni", "Ni", "La", "La", "Ga", "As", "La", "Ni", "As", "La", "La", "As", "As", "As", "As", "La", "La", "La", "Ga", "Ni", "Ga", "Ga", "As", "As", "As", "As", "Ga", "Ga", "Ga", "Ga", "Ga", "Ga", "Ga", "Ga", "As", "As", "As", "As", "Ga", "As", "Ga", "As", "Ga", "As", "Ga", "As", "Ga", "As", "Ga", "As", "Ga", "As", "Ga", "As", "Ga", "As", "Ga", "As", "Ga", "As", "Ga", "As", "Ga", "As", "Ga", "As", "Ga", "As", "Ga", "As", "Ga", "As", "Ga", "As", "Ga", "As", "Ga", "As", "Ga", "As", "Ga", "As", "Ga", "As", "Ga", "As", "Ga", "As", "Ga", "As", "Ga", "As", "Ga", "As", "As", "As", "Ga", "As", "As", "Ga", "Ga", "Ga", "Ga", "Ga", "Ga", "Ga", "As", "As", "As", "La", "La", "Ga", "Ga", "As", "As", "La", "La", "As", "Ni", "As", "La", "La", "La", "Ni", "La", "Ni", "Ni", "Ni", "As", "As", "Ni", "Ni", "Ni", "Ni", "Ni", "Ni", "Ni", "La", "La", "La", "La", "Ni", "Ni", "La", "La", "La", "La", "Ni", "Ni", "Ni", "Ni", "Ni", "Ni", "Ni", "Ni", "Ni", "Ni", "La", "La", "La", "La", "Ni", "Ni", "La", "La", "La", "La"], "cartesian_positions_angstrom": [[0.821, 1.154, -17.939], [-5.072, 5.647, -17.855], [-1.234, 2.684, -17.686], [-2.962, 4.321, -17.634], [2.795, 8.942, -17.607], [6.662, 5.689, -17.591], [4.825, 4.073, -17.383], [2.761, 5.254, -17.236], [-1.008, 8.793, -17.49], [0.908, 7.248, -17.616], [2.596, 2.489, -16.1], [-0.266, 5.777, -15.571], [-3.501, 5.862, -15.85], [-0.438, 1.505, -15.85], [1.019, 9.97, -15.84], [-2.342, 7.97, -15.683], [2.62, 7.165, -15.881], [-3.021, 3.089, -14.873], [5.148, 5.054, -14.9], [-5.048, 5.228, -13.847], [-0.776, 8.522, -13.926], [2.548, 3.867, -13.467], [-0.971, 4.824, -12.554], [1.672, 6.776, -12.79], [0.299, 2.049, -12.568], [-3.316, 7.306, -12.686], [5.071, 7.054, -12.312], [4.218, 4.802, -12.213], [-3.49, 4.021, -11.911], [-1.552, 9.837, -11.719], [-6.001, 6.985, -10.18], [-1.857, 1.536, -9.997], [-2.031, 7.286, -9.987], [1.975, 7.143, -9.996], [-0.04, 11.138, -10.094], [-3.963, 5.584, -9.992], [4.102, 5.759, -10.054], [-0.163, 5.739, -10.066], [1.992, 2.747, -8.134], [-2.046, 8.56, -7.951], [1.967, 8.507, -7.982], [-1.987, 2.893, -7.983], [-0.018, 9.921, -7.982], [3.968, 4.267, -8.062], [-4.022, 4.233, -7.974], [0.019, 4.265, -8.074], [-4.01, 5.671, -6.015], [2.005, 7.088, -6.015], [0.0, 0.0, -6.015], [-2.005, 7.088, -6.015], [0.0, 5.671, -6.015], [-2.005, 1.418, -6.015], [4.01, 5.671, -6.015], [2.005, 1.418, -6.015], [-2.005, 8.506, -4.01], [-4.01, 4.253, -4.01], [2.005, 2.835, -4.01], [0.0, 9.924, -4.01], [2.005, 8.506, -4.01], [0.0, 4.253, -4.01], [-2.005, 2.835, -4.01], [4.01, 4.253, -4.01], [-8.019, 5.671, -2.005], [-2.005, 7.088, -2.005], [4.01, 5.671, -2.005], [2.005, 1.418, -2.005], [-4.01, 5.671, -2.005], [2.005, 7.088, -2.005], [0.0, 5.671, -2.005], [6.015, 7.088, -2.005], [2.005, 2.835, 0.0], [0.0, 9.924, 0.0], [-2.005, 2.835, 0.0], [4.01, 4.253, 0.0], [-2.005, 8.506, 0.0], [-4.01, 4.253, 0.0], [2.005, 8.506, 0.0], [0.0, 4.253, 0.0], [4.01, 5.671, 2.005], [-6.015, 7.088, 2.005], [0.0, 5.671, 2.005], [-2.005, 1.418, 2.005], [0.0, 0.0, 2.005], [-2.005, 7.088, 2.005], [-4.01, 5.671, 2.005], [2.005, 7.088, 2.005], [-2.005, 2.835, 4.01], [4.01, 4.253, 4.01], [2.005, 8.506, 4.01], [0.0, 4.253, 4.01], [2.005, 2.835, 4.01], [0.0, 9.924, 4.01], [-2.005, 8.506, 4.01], [-4.01, 4.253, 4.01], [0.0, 5.671, 6.015], [-2.005, 1.418, 6.015], [-4.01, 5.671, 6.015], [2.005, 7.088, 6.015], [4.01, 5.671, 6.015], [-6.015, 7.088, 6.015], [0.0, 0.0, 6.015], [-2.005, 7.088, 6.015], [-3.981, 4.266, 7.984], [0.027, 9.833, 7.878], [-2.005, 2.841, 7.978], [-0.099, 4.416, 8.156], [4.065, 4.231, 8.15], [2.074, 8.534, 7.995], [1.993, 2.84, 8.067], [-1.866, 8.298, 8.113], [-1.366, 6.311, 9.716], [-0.062, 11.2, 9.837], [-3.637, 5.203, 10.238], [3.899, 5.886, 10.085], [-6.003, 7.0, 10.076], [6.136, 7.142, 10.044], [2.273, 7.658, 10.26], [-3.342, 8.351, 10.987], [0.272, 3.672, 11.212], [-4.172, 3.311, 11.767], [0.235, 7.009, 11.595], [-0.483, 9.644, 11.775], [3.015, 4.795, 12.401], [-6.169, 5.725, 12.796], [5.728, 6.345, 12.95], [-3.465, 7.029, 13.595], [1.041, 5.649, 13.383], [0.014, 2.374, 13.905], [-2.343, 4.369, 13.98], [2.322, 7.901, 14.325], [-1.223, 8.707, 14.479], [3.437, 5.57, 14.628], [2.726, 3.045, 15.029], [5.746, 5.486, 15.574], [0.086, 0.888, 15.707], [-1.954, 2.236, 15.845], [-0.15, 5.931, 15.37], [-5.94, 5.06, 15.79], [-3.888, 3.75, 16.239], [-0.071, 10.039, 16.685], [4.02, 7.016, 16.554], [1.783, 5.998, 16.653], [3.805, 4.634, 16.835], [-0.191, 7.614, 16.934], [-2.269, 9.032, 17.048], [0.271, 3.599, 17.312], [-2.977, 6.348, 17.048], [2.058, 8.463, 18.119], [6.128, 5.885, 18.217], [-0.118, 5.862, 18.619], [-4.258, 8.542, 18.456], [-2.693, 3.276, 18.961], [-6.401, 6.146, 18.738], [-1.281, 8.28, 19.52], [2.79, 5.232, 19.384], [-1.959, 5.518, 20.222], [2.028, 2.644, 20.211], [0.039, 4.038, 20.223], [-3.899, 6.916, 20.155], [-0.262, 1.697, 20.527], [-4.277, 4.556, 20.556], [-0.519, 10.656, 20.95], [3.424, 7.761, 20.865], [1.462, 9.241, 20.879], [5.486, 6.392, 20.946], [0.57, 6.449, 21.734], [4.788, 3.645, 21.942], [-5.823, 6.014, 22.136], [-2.132, 3.11, 22.284], [-0.371, 8.811, 22.609], [3.594, 6.048, 22.523], [-2.403, 6.204, 23.805], [1.503, 3.468, 22.984], [6.887, 5.756, 23.697], [2.36, 8.616, 23.473]]}}, {"contact_face": "(110)", "contact_strains_percent": [4.6, 1.2], "area_angstrom2": 45.5, "formula": "As26Ga24La13Ni14", "electron_barrier_eV": 0.66, "hole_barrier_eV": 0.56, "interface_energy_J_per_m2": -1.55, "rough_electron_barriers_at_the_semiconductors_upper_and_lower_faces_from_the_field_in_its_middle_eV": [0.78, 0.54], "depth_of_the_deepest_atom_whose_bonding_differs_from_the_bulks_angstrom": 3.8, "k_mesh": [6, 4, 1], "largest_force_eV_per_angstrom": 0.047, "relaxation_settled": true, "thickest_mixed_layer_angstrom": 5.0, "contact_atoms": 27, "contact_atoms_over_3.6_angstrom_from_the_semiconductors": 6, "structure_from_the_learned_potential": {"lattice_angstrom": [[0.0, 5.671, 0.0], [-8.019, 0.0, 0.0], [3.833, -0.465, 38.259]], "species": ["Ni", "Ni", "Ni", "As", "La", "La", "As", "Ni", "As", "As", "La", "La", "Ga", "Ga", "Ga", "As", "Ga", "As", "Ga", "As", "Ga", "As", "Ga", "As", "Ga", "As", "Ga", "As", "Ga", "As", "Ga", "As", "Ga", "As", "Ga", "As", "Ga", "As", "Ga", "As", "Ga", "As", "Ga", "As", "Ga", "As", "As", "Ga", "As", "Ga", "Ga", "Ga", "La", "La", "As", "Ga", "As", "Ga", "As", "Ni", "La", "La", "Ni", "As", "Ni", "La", "Ni", "Ni", "La", "Ni", "La", "Ni", "Ni", "La", "Ni", "La", "Ni"], "cartesian_positions_angstrom": [[-4.868, 3.528, -16.62], [-6.049, 5.55, -16.259], [-0.136, 1.219, -15.677], [-2.892, 2.815, -15.435], [-3.576, 5.661, -14.803], [-6.142, 2.681, -14.37], [-7.008, 5.511, -14.116], [-5.564, 0.632, -12.259], [-3.23, 0.49, -11.865], [-7.091, 2.413, -11.499], [-0.244, 5.266, -11.348], [-4.34, 3.434, -10.808], [-5.87, 0.789, -9.804], [-3.192, 0.8, -9.381], [-1.966, 2.728, -8.089], [-0.016, 4.327, -8.233], [-6.096, 2.76, -8.092], [-3.908, 4.344, -8.037], [-4.01, 0.0, -6.015], [-6.015, 1.418, -6.015], [0.0, 0.0, -6.015], [-2.005, 1.418, -6.015], [-2.005, 2.835, -4.01], [-4.01, 4.253, -4.01], [-6.015, 2.835, -4.01], [0.0, 4.253, -4.01], [0.0, 0.0, -2.005], [-2.005, 1.418, -2.005], [-4.01, 0.0, -2.005], [-6.015, 1.418, -2.005], [-6.015, 2.835, 0.0], [0.0, 4.253, 0.0], [-2.005, 2.835, 0.0], [-4.01, 4.253, 0.0], [-4.01, 0.0, 2.005], [-6.015, 1.418, 2.005], [0.0, 0.0, 2.005], [-2.005, 1.418, 2.005], [-2.005, 2.835, 4.01], [-4.01, 4.253, 4.01], [-6.015, 2.835, 4.01], [0.0, 4.253, 4.01], [0.0, 0.0, 6.015], [-2.005, 1.418, 6.015], [-4.01, 0.0, 6.015], [-6.015, 1.418, 6.015], [-4.053, 4.35, 7.99], [-5.979, 2.815, 8.007], [0.0, 4.302, 8.195], [-1.964, 2.808, 8.092], [-4.92, 1.038, 9.6], [-2.402, 1.088, 10.027], [-7.717, 2.693, 10.806], [-3.81, 3.962, 10.914], [-6.374, 5.556, 11.187], [-1.966, 0.99, 12.566], [-1.521, 4.06, 12.763], [-4.503, 0.766, 12.861], [-5.585, 2.911, 13.18], [-0.927, 2.392, 14.258], [-7.359, 5.528, 14.094], [-3.464, 3.99, 15.087], [-6.662, 2.836, 15.123], [-2.243, 1.23, 15.853], [-0.256, 2.273, 16.652], [-5.239, 1.242, 17.007], [-6.288, 3.87, 17.178], [-2.424, 2.55, 17.834], [-0.725, 5.007, 17.692], [-4.264, 3.959, 18.416], [-7.518, 2.452, 19.578], [-6.137, 5.218, 19.207], [-2.296, 3.935, 19.81], [-3.128, 1.046, 19.939], [-0.253, 5.228, 20.506], [-4.745, 3.87, 21.434], [-6.204, 0.788, 21.197]]}, "structure_relaxed_in_r2scan": {"lattice_angstrom": [[0.0, 5.671, 0.0], [-8.019, 0.0, 0.0], [3.792, -0.491, 38.236]], "species": ["Ni", "Ni", "Ni", "As", "La", "La", "As", "Ni", "As", "As", "La", "La", "Ga", "Ga", "Ga", "As", "Ga", "As", "Ga", "As", "Ga", "As", "Ga", "As", "Ga", "As", "Ga", "As", "Ga", "As", "Ga", "As", "Ga", "As", "Ga", "As", "Ga", "As", "Ga", "As", "Ga", "As", "Ga", "As", "Ga", "As", "As", "Ga", "As", "Ga", "Ga", "Ga", "La", "La", "As", "Ga", "As", "Ga", "As", "Ni", "La", "La", "Ni", "As", "Ni", "La", "Ni", "Ni", "La", "Ni", "La", "Ni", "Ni", "La", "Ni", "La", "Ni"], "cartesian_positions_angstrom": [[-4.788, 3.598, -16.529], [-6.044, 5.568, -16.255], [-0.1, 1.301, -15.661], [-2.882, 2.855, -15.321], [-3.607, 5.722, -14.75], [-6.149, 2.736, -14.319], [-7.046, 5.552, -14.092], [-5.553, 0.64, -12.264], [-3.24, 0.557, -11.794], [-7.026, 2.44, -11.382], [-0.296, 5.317, -11.32], [-4.296, 3.449, -10.897], [-5.801, 0.742, -9.808], [-3.137, 0.843, -9.321], [-1.978, 2.77, -8.058], [-0.02, 4.335, -8.226], [-6.073, 2.782, -8.108], [-3.928, 4.369, -8.078], [-4.01, 0.0, -6.015], [-6.015, 1.418, -6.015], [0.0, 0.0, -6.015], [-2.005, 1.418, -6.015], [-2.005, 2.835, -4.01], [-4.01, 4.253, -4.01], [-6.015, 2.835, -4.01], [0.0, 4.253, -4.01], [0.0, 0.0, -2.005], [-2.005, 1.418, -2.005], [-4.01, 0.0, -2.005], [-6.015, 1.418, -2.005], [-6.015, 2.835, 0.0], [0.0, 4.253, 0.0], [-2.005, 2.835, 0.0], [-4.01, 4.253, 0.0], [-4.01, 0.0, 2.005], [-6.015, 1.418, 2.005], [0.0, 0.0, 2.005], [-2.005, 1.418, 2.005], [-2.005, 2.835, 4.01], [-4.01, 4.253, 4.01], [-6.015, 2.835, 4.01], [0.0, 4.253, 4.01], [0.0, 0.0, 6.015], [-2.005, 1.418, 6.015], [-4.01, 0.0, 6.015], [-6.015, 1.418, 6.015], [-4.087, 4.399, 8.02], [-5.986, 2.807, 8.017], [-0.006, 4.326, 8.183], [-1.972, 2.823, 8.114], [-4.896, 0.924, 9.469], [-2.388, 1.067, 10.026], [-7.698, 2.722, 10.85], [-3.853, 3.835, 10.955], [-6.296, 5.596, 11.211], [-1.938, 0.959, 12.576], [-1.567, 4.008, 12.772], [-4.455, 0.704, 13.154], [-5.594, 2.889, 13.209], [-0.929, 2.367, 14.302], [-7.338, 5.504, 14.044], [-3.464, 3.974, 15.121], [-6.63, 2.76, 15.179], [-2.186, 1.176, 15.878], [-0.217, 2.171, 16.7], [-5.185, 1.141, 16.945], [-6.256, 3.79, 17.246], [-2.41, 2.523, 17.839], [-0.64, 4.927, 17.655], [-4.216, 3.942, 18.451], [-7.563, 2.36, 19.571], [-6.083, 5.176, 19.28], [-2.257, 3.905, 19.819], [-3.116, 1.018, 19.943], [-0.237, 5.153, 20.541], [-4.802, 3.872, 21.483], [-6.244, 0.782, 21.255]]}}], "notes_on_the_results": {"notes": ["in cells 1 and 2 the two interfaces together are rich in the semiconductor's anions, as the search could choose among a face's endings and add atoms; a real contact with fewer to draw on could have another barrier", "in all of its cells the two crystals have mixed, so the interface isn't abrupt: the barrier there is that of the mixed layer found, and not of the contact's own crystal and face, and the interface energy includes the heat of that reaction, as far as this thin cell and short search let it go", "the search could add or remove atoms at the chemical potentials given, as if from a reservoir, and the interface energy includes what that gained; had the two crystals been their only source, with pure elements left over, the same cells would give −1.23 J/m², or less if those elements reacted in turn", "the calculated gap is 0.2 to 0.4 eV narrower than the measured one"]}, "run_times": ["structure search with the learned potential PET-MAD, 2 runs (77 to 175 atoms): 539 to 952 s each on 16 vCPUs (AMD EPYC).", "r²SCAN relaxation in our DFT code (175 atoms): 768 s on 60 vCPUs (Intel Xeon).", "r²SCAN single point in our DFT code (175 atoms): 2,422 s on 60 vCPUs (Intel Xeon).", "r²SCAN relaxation in our DFT code (77 atoms): 106 s on 16 vCPUs (AMD EPYC).", "r²SCAN single point in our DFT code (77 atoms): 220 s on 16 vCPUs (Intel Xeon)."]}